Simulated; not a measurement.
{"formula": "Ta2V11", "space_group": "R-3m", "property": "plasma frequency and Fermi velocity", "method": {"name": "r²SCAN", "program": "The DFT code and BoltzTraP2 26.3.1", "known_error": "In our tests on 28 metals, its plasma frequencies missed the measured ones by 13% in the median and were mostly too high, most of all in the magnets Fe and FeSn, at 1.7 and 2.6 times the measured."}, "notes": ["BoltzTraP2 interpolated the bands from 2317 irreducible k-points. The sums over the Fermi surface are at 300 K, without spin–orbit coupling. The plasma frequency is Drude's, unscreened. All electrons are taken to have one mean free path λ, which isn't calculated. Correlations that make electrons heavier are left out.", "These are the figures of the magnetic order that is given, and can change much with that order.", "The remaining notes are on the crystal's structure and ground state.", "r²SCAN can give a metal moments that are too large, or that the real one lacks, and can choose the wrong order."], "values": {"plasma_frequency_eV": 2.61, "rms_fermi_velocity_1e5_m_per_s": 2.15, "resistivity_times_mean_free_path_1e-16_ohm_m2": 17.7, "lowest_plasma_frequency_eV": 2.27, "highest_plasma_frequency_eV": 2.76, "resistivity_times_mean_free_path_along_best_axis_1e-16_ohm_m2": 16.1, "resistivity_times_mean_free_path_along_worst_axis_1e-16_ohm_m2": 22.2, "spin_polarisation_of_current_percent": -12}, "structure": {"cell": {"a": 4.932, "c": 26.867}, "sites": [["Ta", "6c", 0, 0, 0.352], ["V", "3a", 0, 0, 0], ["V", "6c", 0, 0, 0.1674], ["V", "6c", 0, 0, 0.457], ["V", "18h", 0.1655, 0.8345, 0.7446]], "relaxed_in": "r²SCAN", "starting_structure": "a calculated one from the Open Quantum Materials Database"}, "ground_state": {"method": "r²SCAN", "program": "dft", "energy_above_hull_meV_per_atom": 63, "magnetic_order": "ferrimagnetic"}, "notes_on_the_results": {"notes": ["The plasma frequency is 2.76 eV in the ab plane and 2.27 along c, with a root mean square of 2.61.", "The resistivity times λ is 16.1 × 10⁻¹⁶ Ω m² in the ab plane and 22.2 along c, with a harmonic mean of 17.7.", "The mean plasma frequency is 1.73 eV for the majority spin and 1.95 eV for the minority spin, which add in squares. In these sums the two spins have 0.44 and 0.38 states per eV and atom, with root-mean-square velocities of 1.94 and 2.37 × 10⁵ m/s. With one relaxation time, the current's spin polarisation is 12%, in favour of the minority spin."]}, "run_times": {"this_property": ["r²SCAN single point with band energies, 13 runs (13 atoms, 500 k-points, spin-polarised): from 14 s (bands at 50 k-points) to 78 s (bands at 413 k-points) on 16 vCPUs, summing to 9.6 min.", "BoltzTraP2, band interpolation and Boltzmann transport, 5 runs (13 atoms): from 5 s (19 bands, 50 irreducible k-points) to 41 s (20 bands, 2,317 irreducible k-points) on 4 vCPUs, summing to 69 s.", "Together these used 2.6 vCPU-hours."]}}